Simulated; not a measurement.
{"formula": "TeSe2", "space_group": "R-3m", "property": "electronic permittivity and Born charges", "method": {"name": "HSE06 perturbation theory, with the ions held, on the structure from r²SCAN+rVV10", "program": "dft", "known_error": "In our tests of HSE06 on 19 crystals without moments, the electronic permittivity was typically 2% from the measured one, and at worst 35% too low."}, "notes": ["The indices and the reflectance, at normal incidence, hold well below the gap and above the vibrations, and the polarisability is by Clausius and Mossotti's relation. A single permittivity is a mean over directions, and the single index and the reflectance follow from the mean electronic permittivity. The principal indices are listed lowest first, and the birefringence is their spread.", "Tensors have x along a and y in the plane of a and b, and a Born tensor is that of the atom at its site's listed position, with a row for each direction of the field.", "The structure's stability wasn't tested in HSE06.", "The remaining notes are on the crystal's structure and ground state.", "The ground state's two gaps alone don't show whether spin–orbit coupling has inverted the bands.", "With spin–orbit coupling a gap in r²SCAN+rVV10 is usually too narrow, unless the bands are inverted, so it needn't be nearer the real one than the gap without."], "caution": "Some of these results are doubtful; see the notes after them.", "values": {"electronic_permittivity": 19.1, "refractive_index": 4.37, "principal_refractive_indices": [3.147, 4.865, 4.865], "birefringence": 1.717, "reflectance_below_the_gap": 0.394, "electronic_polarisability_Å3_per_formula_unit": 17.2, "electronic_permittivity_tensor": [[23.7, 0, 0], [0, 23.7, 0], [0, 0, 9.91]], "born_charges_e": [{"site": "Te", "mean": 7.03, "tensor": [[10.04, 0, 0], [0, 10.04, 0], [0, 0, 1.01]]}, {"site": "Se", "mean": -3.51, "tensor": [[-5.02, 0, 0], [0, -5.02, 0], [0, 0, -0.5]]}]}, "structure": {"cell": {"a": 3.937, "c": 18.793}, "sites": [["Te", "3a", 0, 0, 0], ["Se", "6c", 0, 0, 0.2448]], "relaxed_in": "r²SCAN+rVV10", "starting_structure": "a calculated one from the Alexandria database"}, "ground_state": {"method": "r²SCAN+rVV10", "program": "dft", "energy_above_hull_meV_per_atom": 18, "magnetic_order": "none"}, "notes_on_the_results": {"notes": ["Where the gap without exact exchange is narrow or closed, as it is here, HSE06's electronic permittivity can be far off.", "Spin–orbit coupling more than halves the gap in r²SCAN+rVV10, so these values, which leave it out, may be far off.", "The remaining notes are on the crystal's structure and ground state.", "The crystal lies 18 meV per atom above another structure of this formula, one from the Materials Project in space group C2, whose strongest bonds, judged by their lengths, form chains.", "In r²SCAN+rVV10, a gap as narrow as this crystal's is often half the real one, or less."]}, "run_times": {"this_property": ["HSE06 single point (3 atoms, 108 k-points): 8 s on 16 vCPUs (AMD EPYC).", "HSE06 DFPT permittivity and Born charges with their ground state (3 atoms, 108 k-points, 864-point k-mesh for the field's response in a reduced basis, 3×3×3 k-mesh for the exact exchange in that response): 6.0 min on 16 vCPUs (Intel Xeon).", "Together these used 98 vCPU-minutes."]}}